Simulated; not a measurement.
{"formula": "PaNiBN", "space_group": "P4/nmm", "property": "relaxed structure and formation energy", "method": {"name": "r²SCAN", "program": "dft", "known_error": "On compounds of Pa to Cm in our tests, with or without rVV10, it missed over 50 measured formation enthalpies by 0.07 to 0.08 eV per atom and 147 volumes by 2.2% on average. Its competing phases and elements may have used any of our builds. Put on one zero, their energies agreed within 0.13 meV per atom in nine of ten, but about one magnetic run in fifty ended in another state."}, "notes": ["A learned potential took the relaxation's first steps, and DFT finished it. No distortion of lower symmetry was looked for, except any that an order of spins or orbitals brings, so the crystal may be unstable against one.", "The values with spin–orbit coupling rest on a further run, with no atom moved and the spins started along c. All the others leave it out. With Pa to Cm we haven't tested the coupling's effect on the formation energy against measurement, and it can differ much between functionals and between programs.", "The hull is built from a list of measured and predicted phases of these elements, in the same method. Most of those were relaxed by a learned potential and then loosely by DFT, which in a few left the potential's cell as it was.", "In our tests the cohesive energies of 22 transition metals missed by 0.4 eV per atom on average, and a compound carries its elements' errors in proportion.", "In our tests the cohesive energies of Th to Cm missed by up to 1 eV per atom.", "The states at the Fermi level are averaged over about 0.1 eV.", "Our list of phases has no other structure of this formula, so none was compared.", "Few compounds of Pa have been made, so a missing competing phase is likelier than usual.", "Protactinium has no stable isotope, so this crystal is radioactive.", "DFT can miss strong correlation in the 5f bands of protactinium, so the real states at the Fermi level may be quite different."], "caution": "Some of these results are doubtful; see the notes after them.", "values": {"formation_energy_eV_per_atom": -1.117, "energy_above_hull_meV_per_atom": 1, "cohesive_energy_eV_per_atom": 6.62, "band_gap_eV": 0.0, "states_at_fermi_level_per_eV_per_atom": 0.32, "unenhanced_sommerfeld_coefficient_mJ_per_K2_per_mol_of_atoms": 0.74, "density_g_per_cm3": 11.22, "volume_Å3_per_atom": 11.64, "magnetic_order": "antiferromagnetic", "kind_of_order_is_decided_in_this_method": true, "net_moment_μB_per_formula_unit": 0.0, "formation_energy_with_spin_orbit_eV_per_atom": -1.129, "band_gap_with_spin_orbit_eV": 0.0, "states_at_fermi_level_with_spin_orbit_per_eV_per_atom": 0.33, "dimensions_of_bonding": 3, "is_polar": false, "nearest_neighbours_Å": {"B–N": 1.52, "Ni–B": 2.12, "Pa–N": 2.37}, "neighbours": {"Pa": "5 N (1 at 2.37 and 4 at 2.52 Å), 5 B (4 at 2.78 and 1 at 3.54 Å), 4 Ni at 2.96 Å and 8 Pa (4 at 3.54 and 4 at 3.68 Å) [1 more B at 3.89 Å]", "Ni": "4 B at 2.12 Å, 4 Ni at 2.50 Å and 4 Pa at 2.96 Å [NiB₄ tetrahedron]", "B": "1 N at 1.52 Å and 4 Ni at 2.12 Å", "N": "1 B at 1.52 Å and 5 Pa (1 at 2.37 and 4 at 2.52 Å)"}, "lowest_mixture_of_other_formulas": [{"formula": "Pa16N25", "space_group": "R3", "share_of_atoms": 0.41, "formation_energy_eV_per_atom": -1.964, "structure_is_by_analogy": true}, {"formula": "PaNiB4", "space_group": "I4/mmm", "share_of_atoms": 0.317, "formation_energy_eV_per_atom": -0.634, "structure_is_by_analogy": true}, {"formula": "Pa3Ni13B2", "space_group": "P6/mmm", "share_of_atoms": 0.187, "formation_energy_eV_per_atom": -0.428, "structure_is_by_analogy": true}, {"formula": "Pa2Ni21B6", "space_group": "Fm-3m", "share_of_atoms": 0.085, "formation_energy_eV_per_atom": -0.357, "structure_is_by_analogy": true}], "energy_above_that_mixture_meV_per_atom": 1}, "structure": {"origin_choice": 2, "cell": {"a": 3.539, "c": 7.431}, "sites": [["Pa", "2c", 0.25, 0.25, 0.3189], ["Ni", "2a", 0.75, 0.25, 0], ["B", "2c", 0.25, 0.25, 0.8426], ["N", "2c", 0.25, 0.25, 0.6383]], "relaxed_in": "r²SCAN", "before_relaxation": {"source": "a calculated one from the Open Quantum Materials Database", "space_group": "P4/nmm", "origin_choice": 2, "cell": {"a": 3.537, "c": 7.471}, "sites": [["Pa", "2c", 0.25, 0.25, 0.322], ["Ni", "2a", 0.75, 0.25, 0], ["B", "2c", 0.25, 0.25, 0.8421], ["N", "2c", 0.25, 0.25, 0.6398]]}}, "notes_on_the_results": {"notes": ["Through its 5 N, Pa shares edges with 8 Pa, and corners with 4 Pa (Pa–N–Pa 166°). That count leaves out Ni and B.", "The formation energy is relative to tetragonal Pa, ferromagnetic fcc Ni, α-rhombohedral B and N₂ molecules.", "The relaxed crystal is itself among the listed phases, one from OQMD.", "DFT often gives a metal weak moments that the real one lacks, so this one's may not be real."]}, "run_times": {"relaxation_and_ground_state": ["The learned potential PET-OMat, first guess at the structure, which DFT may not use (8 atoms): 9 s on 4 vCPUs (AMD EPYC).", "r²SCAN single point, 9 runs: from 4 s (8 atoms, 100 k-points, spin-polarised) to 13 s (8 atoms, 968 k-points, spin-polarised) on 4 vCPUs (AMD EPYC), summing to 64 s.", "r²SCAN single point, 3 runs (spin-polarised): from 8 s (16 atoms, 484 k-points) to 25 s (32 atoms, 128 k-points, light settings) on 16 vCPUs (AMD EPYC), summing to 43 s.", "r²SCAN relaxation (8 atoms, 432 k-points, spin-polarised, 6 steps): 7 s on 16 vCPUs (AMD EPYC).", "r²SCAN single point, 2 runs (spin-polarised, light settings): 25 s (16 atoms, 196 k-points) and 48 s (8 atoms, 384 k-points) on 4 vCPUs (AMD EPYC).", "r²SCAN single point, 3 runs (16 atoms, spin-polarised, light settings): from 8 s (200 k-points) to 25 s (250 k-points) on 16 vCPUs (AMD EPYC), summing to 52 s.", "r²SCAN single point with band energies (16 atoms, 484 k-points, bands at 130 k-points, spin-polarised): 19 s on 16 vCPUs (AMD EPYC).", "r²SCAN single point with density of states (16 atoms, 98 k-points, 784-point k-mesh for the density of states, spin-polarised): 11 s on 16 vCPUs (AMD EPYC).", "r²SCAN+SOC single point with density of states (16 atoms, 98 k-points, 784-point k-mesh for the density of states): 27 s on 16 vCPUs (AMD EPYC).", "Together these used 52 vCPU-minutes."]}}